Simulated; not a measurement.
{"formula": "AuAlTe2", "space_group": "Pccm", "property": "Seebeck coefficient against doping and temperature", "of": {"carriers": "electrons"}, "method": {"name": "Boltzmann equation at a constant relaxation time, on r²SCAN's bands with spin–orbit coupling and without rVV10", "program": "The DFT code and BoltzTraP2 26.3.1", "known_error": "In our only tests with gaps over 1 eV in r²SCAN, on three oxides and TiCoSb, whose gaps reach 2.2 eV, it fell short of all 14 measured coefficients, typically by a third."}, "notes": ["BoltzTraP2 interpolated the bands from 164 k-points that symmetry leaves distinct, and misses further points near the edges by about 1 meV.", "Each mass is that of one parabolic band with as many electrons and the same conductivity or Seebeck coefficient.", "The values without an axis are for grains of all orientations side by side.", "While one sign of carrier conducts, the coefficient depends on how the relaxation time changes with energy, and not on its length. The second set of values has scattering in proportion to the density of states, which in doped crystals missed measurements by more, nearly always falling short, and sometimes had the wrong sign.", "Doping only moves the Fermi level in the static crystal's bands, which is crude at 10²¹ per cm³. Phonon drag and polarons are left out, and whether the crystal can be so doped or so heated isn't calculated.", "The remaining notes are on the crystal's structure and ground state.", "Without spin–orbit coupling, a narrow gap in r²SCAN+rVV10 of a compound of Sb, Te, Hg or Tl can be too wide as well as too narrow.", "With spin–orbit coupling a gap in r²SCAN+rVV10 is usually too narrow, so it needn't be nearer the real one than the gap without."], "caution": "Some of these results are doubtful; see the notes after them.", "values": {"net_doping_per_cm3": [1e+18, 1e+19, 1e+20, 1e+21], "seebeck_coefficient_microvolt_per_K": {"300 K": [-355, -171, -52, null], "600 K": [-449, -256, -101, null], "900 K": [-508, -315, -145, null]}, "seebeck_coefficient_with_scattering_by_density_of_states_microvolt_per_K": {"300 K": [-301, -125, -21, null], "600 K": [-390, -199, -50, null], "900 K": [-442, -249, -81, null]}, "seebeck_coefficient_by_axis_microvolt_per_K": {"a": {"300 K": [-359, -175, -57, null], "600 K": [-458, -265, -110, null], "900 K": [-518, -326, -156, null]}, "b": {"300 K": [-356, -172, -52, null], "600 K": [-451, -258, -102, null], "900 K": [-511, -317, -147, null]}, "c": {"300 K": [-353, -168, -48, null], "600 K": [-444, -251, -95, null], "900 K": [-499, -307, -137, null]}}, "conductivity_over_relaxation_time_1e18_per_ohm_m_s": {"300 K": [0.083, 0.81, 6.6, null], "600 K": [0.075, 0.74, 6.4, null], "900 K": [0.069, 0.68, 6.0, null]}, "conductivity_over_relaxation_time_by_axis_1e18_per_ohm_m_s": {"a": {"300 K": [0.046, 0.46, 4.1, null], "600 K": [0.044, 0.44, 4.1, null], "900 K": [0.042, 0.42, 3.9, null]}, "b": {"300 K": [0.094, 0.92, 7.7, null], "600 K": [0.087, 0.85, 7.4, null], "900 K": [0.08, 0.78, 7.1, null]}, "c": {"300 K": [0.11, 1.0, 8.0, null], "600 K": [0.095, 0.93, 7.6, null], "900 K": [0.084, 0.82, 7.1, null]}}, "undoped_seebeck_coefficient_microvolt_per_K": {"600 K": -201, "900 K": -131}, "undoped_seebeck_coefficient_with_scattering_by_density_of_states_microvolt_per_K": {"600 K": -531, "900 K": -396}, "undoped_seebeck_coefficient_by_axis_microvolt_per_K": {"a": {"600 K": -5, "900 K": -64}, "b": {"600 K": -587, "900 K": -413}, "c": {"600 K": -53, "900 K": 17}}, "undoped_conductivity_over_relaxation_time_1e18_per_ohm_m_s": {"600 K": 9e-05, "900 K": 0.0054}, "undoped_conductivity_over_relaxation_time_by_axis_1e18_per_ohm_m_s": {"a": {"600 K": 6.2e-05, "900 K": 0.0036}, "b": {"600 K": 8e-05, "900 K": 0.0049}, "c": {"600 K": 0.00013, "900 K": 0.0077}}, "undoped_carriers_of_each_sign_per_cm3": {"600 K": 720000000000000.0, "900 K": 4.8e+16}, "fermi_level_above_the_conduction_band_bottom_eV": {"300 K": [-0.04, 0.03, 0.2, null], "600 K": [-0.14, -0.01, 0.19, null], "900 K": [-0.27, -0.08, 0.16, null]}, "conductivity_mass_in_electron_masses": {"300 K": [0.34, 0.35, 0.42, null], "600 K": [0.37, 0.38, 0.44, null], "900 K": [0.41, 0.42, 0.47, null]}, "seebeck_mass_in_electron_masses": {"300 K": [0.34, 0.34, 0.38, null], "600 K": [0.35, 0.36, 0.39, null], "900 K": [0.38, 0.38, 0.42, null]}, "highest_power_factor_over_relaxation_time_1e10_W_per_m_K2_s": {"300 K": 2.4, "600 K": 6.7, "900 K": 15}, "doping_at_that_power_factor_per_cm3": {"300 K": 2e+19, "600 K": 6e+19, "900 K": 6e+20}, "seebeck_coefficient_at_that_power_factor_microvolt_per_K": {"300 K": -136, "600 K": -130, "900 K": -73}, "with_a_coefficient_of_at_least_100_microvolt_per_K": {"highest_power_factor_over_relaxation_time_1e10_W_per_m_K2_s": {"900 K": 13}, "doping_at_that_power_factor_per_cm3": {"900 K": 3e+20}, "seebeck_coefficient_at_that_power_factor_microvolt_per_K": {"900 K": -100}}, "gap_of_these_bands_eV": 1.07}, "structure": {"cell": {"a": 5.292, "b": 7.152, "c": 6.552}, "sites": [["Au", "2a", 0, 0, 0], ["Al", "2g", 0, 0.5, 0.25], ["Te", "4q", 0.2814, 0.2955, 0]], "relaxed_in": "r²SCAN+rVV10", "starting_structure": "a calculated one from the Alexandria database"}, "ground_state": {"method": "r²SCAN+rVV10", "program": "dft", "energy_above_hull_meV_per_atom": 32, "magnetic_order": "none"}, "notes_on_the_results": {"notes": ["The bands have a gap of 1.07 eV, against a gap of 1.19 eV without spin–orbit coupling.", "Within 0.3 eV of their bottom, the conduction bands have minima at Γ (one valley).", "The undoped values hang on the gap, and the coefficient above all on the assumption that electrons and holes have the same relaxation time. At 600 and 900 K they hold only for a perfect crystal, since a real one's defects can outnumber so few carriers. At 600 K the coefficient can be tens of μV/K off, since the sums count no state over 18 kT from the Fermi level. At 300 K the gap is too wide for the sums to give them.", "A null Seebeck coefficient at one doping is where the Fermi level would lie over 0.5 eV beyond the gap, which wasn't calculated.", "The highest power factor is sought among the dopings of 10¹⁷ to 10²¹ per cm³ that give the coefficient the carriers' own sign, and leave the Fermi level within 0.5 eV of the gap. At 900 K it is still rising at one of those limits. At 900 K its coefficient is under 100 μV/K in size, so the carriers' own conduction of heat would leave a poor thermoelectric.", "The remaining notes are on the crystal's structure and ground state.", "Another structure of this formula, one from OQMD in space group Ibam, lies 24 meV per atom below the crystal."]}, "run_times": {"this_property": ["r²SCAN single point, 2 runs (8 atoms): 11 s (48 k-points) and 13 s (160 k-points) on 4 vCPUs (AMD EPYC).", "r²SCAN single point with band energies, 3 runs (8 atoms, 48 k-points): from 7 s (bands at 8 k-points) to 13 s (bands at 72 k-points) on 4 vCPUs (AMD EPYC), summing to 28 s.", "r²SCAN+SOC single point with band energies, 3 runs (8 atoms, 48 k-points): from 8 s (bands at 39 k-points) to 30 s (bands at 88 k-points) on 16 vCPUs, summing to 63 s.", "BoltzTraP2, band interpolation and Boltzmann transport (8 atoms, 7 bands, 164 irreducible k-points): 3 s on 4 vCPUs (AMD EPYC).", "BoltzTraP2, band interpolation and search for valleys (8 atoms, 7 bands, 164 irreducible k-points): 3 s on 4 vCPUs (AMD EPYC).", "Together these used 21 vCPU-minutes."]}}